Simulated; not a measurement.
{"formula": "KSrInCl6", "space_group": "P-31c", "property": "electric field gradients and quadrupole couplings", "method": {"name": "r²SCAN+rVV10", "program": "dft", "known_error": "In our tests on 74 crystals, 83 quadrupole couplings of various elements lay typically 10% from the measured ones, and within 25% four times in five, though small ones can be far off."}, "notes": ["The gradients are for atoms at rest. Vzz is the tensor's principal value of largest size. A coupling is the size of eQVzz/h, for the isotope's tabulated quadrupole moment Q (Stone, IAEA, INDC(NDS)-0833, 2021).", "Spin–orbit coupling is left out, which can move the gradients at and beside In. In our tests it moved some heavy elements' by next to nothing, and Bi's in Bi₂Se₃ by over half.", "The remaining notes are on the crystal's structure and ground state.", "The gap of a halide in r²SCAN+rVV10 is typically 25 to 35% too narrow, by our tests."], "values": {"sites": {"K": {"Vzz_1e21_V_per_m2": 0.24, "asymmetry": 0.0, "isotope": "39K", "quadrupole_coupling_size_MHz": 0.351, "highest_NQR_line_MHz": 0.175}, "Sr": {"Vzz_1e21_V_per_m2": 3.34, "asymmetry": 0.0, "isotope": "87Sr", "quadrupole_coupling_size_MHz": 24.7, "highest_NQR_line_MHz": 4.11}, "In": {"Vzz_1e21_V_per_m2": -0.011, "asymmetry": 0.0, "isotope": "115In", "quadrupole_coupling_size_MHz": 0.201, "highest_NQR_line_MHz": 0.034}, "Cl": {"Vzz_1e21_V_per_m2": 10.7, "asymmetry": 0.37, "Vzz_axis": "towards a neighbouring In", "isotope": "35Cl", "quadrupole_coupling_size_MHz": 21.1, "highest_NQR_line_MHz": 10.8}}}, "structure": {"cell": {"a": 7.131, "c": 12.494}, "sites": [["K", "2b", 0, 0, 0], ["Sr", "2c", "1/3", "2/3", 0.25], ["In", "2d", "2/3", "1/3", 0.25], ["Cl", "12i", 0.0381, 0.3837, 0.6325]], "relaxed_in": "r²SCAN+rVV10", "starting_structure": "a calculated one from the Alexandria database"}, "ground_state": {"method": "r²SCAN+rVV10", "program": "dft", "energy_above_hull_meV_per_atom": 38, "magnetic_order": "none"}, "notes_on_the_results": {"notes": ["By Löwdin's projections, Cl's p orbital along the axis of Vzz holds 1.71 electrons, and the two across it 1.90 each on average. These counts move charge from anions to cations, so they compare only between sites with like neighbours, and to about 0.03 electron. In our tests an imbalance of under 0.2 electron followed the gradient poorly."]}, "run_times": {"this_property": ["r²SCAN+rVV10 single point with electric field gradients (18 atoms, 75 k-points): 41 s on 4 vCPUs (Intel Xeon).", "r²SCAN+rVV10 single point (18 atoms, 75 k-points): 55 s on 4 vCPUs (Intel Xeon).", "Together these used 6.4 vCPU-minutes."]}}